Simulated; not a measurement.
{"formula": "NaAlGe", "space_group": "P4/nmm", "property": "Raman spectrum", "method": {"name": "harmonic modes at Γ, from force constants by perturbation theory in r²SCAN", "program": "The DFT code, with our own scripts for the modes and their symmetries", "known_error": "In our tests on 8 metals, half of 23 measured Raman lines were met within 2.1%, but three were 13 to 15% off."}, "notes": ["Only a few kinds of bond are examined in naming a mode's motion, so it may also stretch others.", "The lines' areas aren't calculated.", "The k-points can move a metal's low modes far: in our tests a denser mesh raised one by half in one metal, and made a large imaginary one real in another."], "caution": "Some of these results are doubtful; see the notes after them.", "values": {"lines_allowed_by_symmetry": 6, "strongest_line_cm-1": null, "strongest_line_percent_of_area": null, "strongest_line_efficiency_1e-9_per_cm_per_sr": null, "total_efficiency_1e-9_per_cm_per_sr": null, "lines": [{"frequency_cm-1": 65, "symmetry": "Eg", "kinetic_energy_and_motion": "Ge 84%"}, {"frequency_cm-1": 150, "symmetry": "Eg", "kinetic_energy_and_motion": "Na 88%"}, {"frequency_cm-1": 166, "symmetry": "A1g", "kinetic_energy_and_motion": "Na 74%, Ge 26%"}, {"frequency_cm-1": 184, "symmetry": "A1g", "kinetic_energy_and_motion": "Ge 74%, Na 26%"}, {"frequency_cm-1": 220, "symmetry": "B1g", "kinetic_energy_and_motion": "Al 100%; stretches Al–Ge"}, {"frequency_cm-1": 308, "symmetry": "Eg", "kinetic_energy_and_motion": "Al 95%; stretches Al–Ge"}], "optical_modes_by_where_symmetry_allows_them": {"Raman": "2A1g + B1g + 3Eg", "infrared": "2A2u + 2Eu"}}, "structure": {"origin_choice": 2, "cell": {"a": 4.144, "c": 7.357}, "sites": [["Na", "2c", 0.25, 0.25, 0.3614], ["Al", "2a", 0.75, 0.25, 0], ["Ge", "2c", 0.25, 0.25, 0.7863]], "relaxed_in": "r²SCAN", "starting_structure": "a measured one from the Crystallography Open Database"}, "ground_state": {"method": "r²SCAN", "program": "dft", "energy_above_hull_meV_per_atom": 0, "magnetic_order": "none"}, "notes_on_the_results": {"notes": ["In frozen waves, with the same functional and other k-points, the mode nearest to the one at 65 cm⁻¹ lies at 75, so that frequency is doubtful.", "In r²SCAN the crystal has no gap, so any laser would be in resonance.", "A separate calculation of its harmonic spectrum, by frozen waves, found no imaginary mode at its own wavevectors.", "The remaining notes are on the crystal's structure and ground state.", "The ground state's bands, in r²SCAN, touch or overlap only slightly, and that functional can close a real gap."]}, "run_times": {"this_property": ["r²SCAN DFPT Γ-point phonons with their ground state (6 atoms, 720 k-points): 97 s on 16 vCPUs (Intel Xeon)."]}}